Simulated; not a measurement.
{"formula": "La2CuCdAs2O2", "space_group": "P-4m2", "property": "Bader charges", "method": {"name": "r²SCAN, with Bader's analysis of the density", "program": "our DFT code", "known_error": "In our tests on over 100 crystals, our DFT code's and VASP's mean charges of an element differed by 0.01 e in the median, and by about 0.3 e at most, in perchlorates, where our DFT code's match a calculation with all the electrons."}, "notes": ["A Bader charge is not an oxidation state: in a salt it's usually smaller, and in an alloy it also counts how the atoms share the space.", "Our own script averages the atoms' charges, and gives any maximum of the density on a bond between two like atoms of a non-metal or metalloid to those atoms.", "Electrons between the atoms, as in an electride, count as an atom's unless the density has a maximum there.", "The remaining notes are on the crystal's structure and ground state.", "r²SCAN binds monovalent Cu in oxides too weakly against divalent Cu and the metal, by about 0.1 eV for each Cu atom in our test against measurement. So it makes Cu₂O unstable against CuO and Cu, though the real one is stable."], "structure": {"cell": {"a": 4.096, "c": 9.344}, "sites": [["La", "2g", 0, 0.5, 0.3699], ["Cu", "1a", 0, 0, 0], ["Cd", "1b", 0.5, 0.5, 0], ["As", "2g", 0, 0.5, 0.8232], ["O", "1c", 0.5, 0.5, 0.5], ["O", "1d", 0, 0, 0.5]], "relaxed_in": "r²SCAN", "starting_structure": "a calculated one from the Open Quantum Materials Database"}, "values": {"mean_charges_e": {"La": 2.02, "Cu": 0.19, "Cd": 0.44, "As": -0.98, "O": -1.35}, "mean_basin_volumes_Å3": {"La": 20.0, "Cu": 15.3, "Cd": 18.5, "As": 28.1, "O": 13.4}}, "ground_state": {"method": "r²SCAN", "program": "our DFT code", "energy_above_hull_meV_per_atom": 36, "magnetic_order": "none"}, "run_times": {"this_property": ["Our DFT code, r²SCAN single point with Bader charges (8 atoms, 576 k-points): 97 s on 4 vCPUs (Intel Xeon)."]}}